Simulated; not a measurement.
{"formula": "YbOs2Si2", "space_group": "I4/mmm", "property": "relaxed structure and formation energy", "method": {"name": "r²SCAN", "program": "dft", "known_error": "On alloys and other crystals with few anions or none in our tests, it missed measured formation enthalpies by 0.05 eV per atom and volumes by 1.5% on average."}, "notes": ["A learned potential took the relaxation's first steps, and DFT finished it. No distortion of lower symmetry was looked for, except any that an order of spins or orbitals brings, so the crystal may be unstable against one.", "The values with spin–orbit coupling rest on a further run, with no atom moved and the spins started along c. All the others leave it out.", "The hull is built from a list of measured and predicted phases of these elements, in the same method. Most of those were relaxed by a learned potential and then loosely by DFT, which in a few left the potential's cell as it was.", "In our tests the cohesive energies of 22 transition metals missed by 0.4 eV per atom on average, and a compound carries its elements' errors in proportion.", "The states at the Fermi level are averaged over about 0.1 eV.", "The formation energy is relative to fcc Yb, hcp Os and diamond Si.", "Our list of phases has no other structure of this formula, so none was compared.", "r²SCAN binds trivalent Yb too weakly, by about 0.6 eV for each Yb atom beyond its usual error, and divalent YbCl₂ by 0.4, in our tests against measurement. It also puts Yb's filled 4f levels too high, which narrows the gap of a compound of divalent Yb or closes it."], "caution": "Some of these results are doubtful; see the notes after them.", "structure": {"cell": {"a": 4.154, "c": 9.635}, "sites": [["Yb", "2a", 0, 0, 0], ["Os", "4d", 0, 0.5, 0.25], ["Si", "4e", 0, 0, 0.3706]], "relaxed_in": "r²SCAN", "before_relaxation": {"source": "a calculated one from the Materials Project", "space_group": "I4/mmm", "cell": {"a": 4.213, "c": 9.593}, "sites": [["Yb", "2a", 0, 0, 0], ["Os", "4d", 0, 0.5, 0.25], ["Si", "4e", 0, 0, 0.3689]]}}, "values": {"formation_energy_eV_per_atom": -0.681, "energy_above_hull_meV_per_atom": 0, "cohesive_energy_eV_per_atom": 6.2, "band_gap_eV": 0.0, "states_at_fermi_level_per_eV_per_atom": 1.11, "unenhanced_sommerfeld_coefficient_mJ_per_K2_per_mol_of_atoms": 2.61, "density_g_per_cm3": 12.18, "volume_Å3_per_atom": 16.63, "magnetic_order": "antiferromagnetic", "kind_of_order_is_decided_in_this_method": false, "net_moment_μB_per_formula_unit": 0.0, "formation_energy_with_spin_orbit_eV_per_atom": -0.682, "band_gap_with_spin_orbit_eV": 0.0, "states_at_fermi_level_with_spin_orbit_per_eV_per_atom": 1.52, "dimensions_of_bonding": 3, "is_polar": false, "nearest_neighbours_Å": {"Os–Si": 2.38, "Yb–Os": 3.18}, "neighbours": {"Yb": "8 Os at 3.18 Å and 8 Si at 3.19 Å [2 more Si at 3.57 Å]", "Os": "4 Si at 2.38 Å, 4 Os at 2.94 Å and 4 Yb at 3.18 Å", "Si": "4 Os at 2.38 Å, 1 Si at 2.49 Å and 4 Yb at 3.19 Å [1 more Yb at 3.57 Å]"}, "lowest_mixture_of_other_formulas": [{"formula": "Yb2Os3Si5", "space_group": "P4/mnc", "share_of_atoms": 0.667, "formation_energy_eV_per_atom": -0.701, "structure_is_by_analogy": true}, {"formula": "YbOsSi", "space_group": "P4/nmm", "share_of_atoms": 0.2, "formation_energy_eV_per_atom": -0.619, "structure_is_by_analogy": true}, {"formula": "Os", "share_of_atoms": 0.133}], "energy_above_that_mixture_meV_per_atom": -89}, "measured": ["Measured at an unlisted temperature: a = 4.115 Å and c = 9.616 Å (Hiebl et al., Solid State Communications 48, 211, 1983; COD 1538237). The relaxed volume is 2.1% larger. Only the cell is compared, since that entry's coordinates are uncertain."], "notes_on_the_results": {"notes": ["The relaxed crystal is itself among the listed phases, one from the Materials Project, and the Materials Project or the COD lists a sample in its space group.", "The magnetic order is undecided, since the lowest states are too close to rank with confidence. DFT often gives a metal weak moments that the real one lacks, so this one's may not be real.", "Spin–orbit coupling's change in the states at the Fermi level is so large that it may come from a sharp peak in the density of states, and is then unreliable.", "Spin–orbit coupling takes its largest spin moment from 0.32 to 0.21 μB."]}, "run_times": {"relaxation_and_ground_state": ["r²SCAN single point, 7 runs: from 8 s (5 atoms, 512 k-points, light settings) to 69 s (5 atoms, 1,152 k-points, spin-polarised) on 4 vCPUs (AMD EPYC), summing to 4.8 min.", "r²SCAN single point, 2 runs (10 atoms, spin-polarised): 32 s (256 k-points, light settings) and 6.6 min (576 k-points) on 16 vCPUs (AMD EPYC).", "r²SCAN relaxation (5 atoms, 512 k-points, spin-polarised, 7 steps): 2.4 min on 4 vCPUs (AMD EPYC).", "r²SCAN relaxation (10 atoms, 576 k-points, spin-polarised, 4 steps): 4.5 min on 16 vCPUs (AMD EPYC).", "r²SCAN single point with band energies (10 atoms, 576 k-points, bands at 424 k-points, spin-polarised): 2.8 min on 16 vCPUs (AMD EPYC).", "r²SCAN single point with density of states (10 atoms, 135 k-points, 1,080-point k-mesh for the density of states, spin-polarised): 3.0 min on 16 vCPUs (AMD EPYC).", "r²SCAN+SOC single point with density of states (10 atoms, 135 k-points, 1,080-point k-mesh for the density of states): 5.1 min on 16 vCPUs (AMD EPYC).", "Together these used 6.5 vCPU-hours."]}}